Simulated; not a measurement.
{"formula": "YAg5", "space_group": "C2/m", "property": "relaxed structure and formation energy", "method": {"name": "r²SCAN", "program": "dft", "known_error": "On alloys and other crystals with few anions or none in our tests, it missed measured formation enthalpies by 0.05 eV per atom and volumes by 1.5% on average. Its competing phases and elements may have used any of our builds. Put on one zero, their energies agreed within 0.13 meV per atom in nine of ten, but about one magnetic run in fifty ended in another state."}, "notes": ["A learned potential took the relaxation's first steps, and DFT finished it. No distortion of lower symmetry was looked for, except any that an order of spins or orbitals brings, so the crystal may be unstable against one.", "The hull is built from a list of measured and predicted phases of these elements, in the same method. Most of those were relaxed by a learned potential and then loosely by DFT, which in a few left the potential's cell as it was.", "In our tests the cohesive energies of 22 transition metals missed by 0.4 eV per atom on average, and a compound carries its elements' errors in proportion.", "The states at the Fermi level are averaged over about 0.1 eV.", "A label such as Ag1 counts that element's sites, in the structure's order.", "The formation energy is relative to hcp Y (ferromagnetic in r²SCAN, unlike the real metal; the moments lower that metal by about 40 meV per Y atom) and fcc Ag."], "caution": "Some of these results are doubtful; see the notes after them.", "values": {"formation_energy_eV_per_atom": -0.101, "energy_above_hull_meV_per_atom": 84, "cohesive_energy_eV_per_atom": 3.18, "band_gap_eV": 0.0, "states_at_fermi_level_per_eV_per_atom": 0.42, "unenhanced_sommerfeld_coefficient_mJ_per_K2_per_mol_of_atoms": 1.0, "density_g_per_cm3": 9.01, "volume_Å3_per_atom": 19.29, "magnetic_order": "none", "dimensions_of_bonding": 3, "is_polar": false, "nearest_neighbours_Å": {"Ag–Ag": 2.91, "Y–Ag": 3.01}, "neighbours": {"Y": "12 Ag at 3.01 to 3.10 Å [cuboctahedron]", "Ag1": "10 Ag (4 at 2.95, 4 at 2.96 and 2 at 2.97 Å) and 2 Y at 3.10 Å [cuboctahedron]", "Ag2": "10 Ag at 2.91 to 3.27 Å and 2 Y at 3.07 Å [cuboctahedron]", "Ag3": "9 Ag at 2.93 to 3.27 Å and 3 Y (2 at 3.01 and 1 at 3.03 Å) [cuboctahedron]"}, "lowest_mixture_of_other_formulas": [{"formula": "Y14Ag51", "space_group": "P-6", "share_of_atoms": 0.774, "formation_energy_eV_per_atom": -0.239, "structure_is_from": "the Materials Project"}, {"formula": "Ag", "share_of_atoms": 0.226}], "energy_above_that_mixture_meV_per_atom": 84}, "structure": {"cell": {"a": 9.451, "b": 4.137, "c": 6.2, "beta": 107.23}, "sites": [["Y", "2a", 0, 0, 0], ["Ag", "2c", 0, 0, 0.5], ["Ag", "4i", 0.3287, 0, 0.6536], ["Ag", "4i", 0.3349, 0, 0.1839]], "relaxed_in": "r²SCAN", "before_relaxation": {"source": "a calculated one from the Alexandria database", "space_group": "C2/m", "cell": {"a": 9.579, "b": 4.183, "c": 6.249, "beta": 107.5}, "sites": [["Y", "2a", 0, 0, 0], ["Ag", "2c", 0, 0, 0.5], ["Ag", "4i", 0.3296, 0, 0.6549], ["Ag", "4i", 0.3343, 0, 0.1796]]}}, "notes_on_the_results": {"notes": ["Another structure of this formula, one from Alexandria in space group F-43m, lies 54 meV per atom below the crystal. That structure has a formation energy of −0.155 eV per atom and 19.5 Å³ per atom, and is listed with 6 atoms in its primitive cell. On its own mesh of k-points, that structure's gap is zero in r²SCAN.", "No lower state came from starting with parallel or opposed spins."]}, "run_times": {"relaxation_and_ground_state": ["The learned potential PET-MAD, first guess at the structure, which DFT may not use (6 atoms): 11 s on 4 vCPUs (Intel Xeon).", "r²SCAN single point, 6 runs (6 atoms): from 8 s (288 k-points, light settings) to 21 s (864 k-points) on 4 vCPUs (Intel Xeon), summing to 85 s.", "r²SCAN single point, 4 runs (12 atoms, 144 k-points, spin-polarised, light settings): 10 to 15 s each on 16 vCPUs (Intel Xeon), summing to 49 s.", "r²SCAN relaxation, 2 runs (6 atoms): 10 s (384 k-points, 7 steps) and 19 s (864 k-points, 6 steps) on 16 vCPUs (Intel Xeon).", "r²SCAN single point with band energies (6 atoms, 432 k-points, bands at 546 k-points): 10 s on 16 vCPUs (Intel Xeon).", "Together these used 30 vCPU-minutes."]}}